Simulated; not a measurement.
{"formula": "CrV2Te6", "space_group": "C2/m", "property": "magnetic moments under pressure", "method": {"name": "r²SCAN+rVV10, from cells of slightly less and more volume with the shape and atoms relaxed, at 0 K", "program": "dft", "known_error": "In our tests of r²SCAN on three strongly magnetic metals, the net moment's fall with pressure was within 12% of the measured one in two of them, but three times too small in YFe₂, and in 29 crystals whose d ln m/d ln V was 1 or more, another meta-GGA found no magnetic order in half, and typically differed by a factor of two in the rest."}, "notes": ["Its molecules, chains or layers are only weakly bound to one another, so the modulus, and any slope per GPa, is rough.", "The values leave out spin–orbit coupling.", "The remaining notes are on the crystal's structure and ground state.", "r²SCAN+rVV10 can give a metal moments that are too large, or that the real one lacks, and can choose the wrong order."], "caution": "The crystal's structure or ground state is in some doubt; see the notes after the results.", "structure": {"cell": {"a": 17.165, "b": 3.655, "c": 7.945, "beta": 107.15}, "sites": [["Cr", "2a", 0, 0, 0], ["V", "4i", 0.3238, 0, 0.6469], ["Te", "4i", 0.1649, 0, 0.0931], ["Te", "4i", 0.1626, 0, 0.5935], ["Te", "4i", 0.4928, 0, 0.7481]], "relaxed_in": "r²SCAN+rVV10", "starting_structure": "a calculated one from the Alexandria database"}, "values": {"log_moment_slope_with_log_volume": 0.55, "hydrostatic_bulk_modulus_GPa": 33.4}, "ground_state": {"method": "r²SCAN+rVV10", "program": "dft", "energy_above_hull_meV_per_atom": 79, "magnetic_order": "ferromagnetic", "kind_of_order_is_decided_in_this_method": false}, "notes_on_the_results": {"notes": ["With 2% less and more volume (steps of 0.02 in ln V), and the shape and atoms relaxed, in the same magnetic order, the pressure changes by +0.72 and −0.61 GPa, which is a bulk modulus of 33.4 GPa. Each 1% of volume changes a by 0.42%, b by 0.20% and c by 0.49%, and the angles too.", "The integral of the spin density's size, which is 0.92 μB per atom, changes by −1.10% when squeezed and by +1.08% when stretched, so d ln m/d ln V is 0.55. The net moment changes by +0.011 and −0.015 μB per formula unit.", "The remaining notes are on the crystal's structure and ground state.", "Another structure of this formula, one from OQMD in space group C2/m too but with its atoms arranged differently, lies 12 meV per atom below the crystal.", "The magnetic order is undecided, since the lowest states are too close to rank with confidence."]}, "run_times": {"this_property": ["r²SCAN+rVV10 relaxation in a fixed cell, 9 runs (9 atoms, 405 k-points, spin-polarised): from 50 s (2 steps) to 2.1 min (4 steps) on 16 vCPUs (Intel Xeon), summing to 15 min."]}}